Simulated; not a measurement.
{"formula": "FrAgPS3", "space_group": "C2/m", "property": "spin–orbit splittings at the band edges", "method": {"name": "r²SCAN with spin–orbit coupling", "program": "dft", "known_error": "In our tests on 11 semiconductors with no atom heavier than tellurium, r²SCAN's split-off energies were typically 5% under the measured ones (in Carrier and Wei, arXiv:cond-mat/0403409), while its gaps are usually too narrow, and its spin splittings have had only one test against measurement (Sakano et al., arXiv:1205.3005)."}, "notes": ["The bands, and so the gap, were made self-consistent with spin–orbit coupling, with no atom moved.", "The crystal has an inversion, which with time reversal keeps every level twofold, so no band's spins are split.", "Coordinates of k are in the reciprocal axes of the conventional cell.", "The remaining notes are on the crystal's structure and ground state.", "Nearly all the compounds of Fr from which the hull is built are copies of like elements' compounds, so a missing competing phase is likelier than usual.", "r²SCAN+rVV10 puts Cu's and Ag's filled d levels too high, so such a compound's gap is typically 0.6 to 1.1 eV too narrow, and can close."], "values": {"r²SCAN_gap_without_the_coupling_eV": 2.4, "r²SCAN_gap_with_the_coupling_eV": 2.4, "valence_top_at": "zone-boundary point k = (0, 0, 0.5)", "conduction_bottom_at": "near k = (0.16, 0, −0.51)", "valence_spin_splitting_meV": 0, "valence_spin_splitting_coefficient_α_eV_Å": 0, "conduction_spin_splitting_meV": 0, "conduction_spin_splitting_coefficient_α_eV_Å": 0}, "structure": {"cell": {"a": 12.738, "b": 7.204, "c": 7.921, "beta": 108.91}, "sites": [["Fr", "4i", 0.1952, 0, 0.7229], ["Ag", "4g", 0, 0.2653, 0], ["P", "4i", 0.4811, 0, 0.3503], ["S", "4i", 0.3182, 0, 0.2266], ["S", "8j", 0.0615, 0.2625, 0.3146]], "relaxed_in": "r²SCAN+rVV10", "starting_structure": "a guess, made by putting other elements into another crystal's structure, with its cell estimated from like compounds, by learned potentials and a fit to DFT's volumes"}, "ground_state": {"method": "r²SCAN+rVV10", "program": "dft", "energy_above_hull_meV_per_atom": 0, "magnetic_order": "none"}, "notes_on_the_results": {"notes": ["Without the coupling, neither edge is a threefold level that lies clear of the other bands, so no split-off energy is given."]}, "run_times": {"this_property": ["r²SCAN single point, 2 runs (12 atoms): 16 s (30 k-points) and 30 s (100 k-points) on 4 vCPUs (Intel Xeon).", "r²SCAN single point with band energies (12 atoms, 30 k-points, bands at 75 k-points): 9 s on 16 vCPUs (Intel Xeon).", "r²SCAN single point with band energies, 2 runs (12 atoms, 30 k-points): 19 s (bands at 11 k-points) and 28 s (bands at 28 k-points) on 4 vCPUs (Intel Xeon).", "r²SCAN+SOC single point with band energies (12 atoms, 30 k-points, with a search for the band edges over many further k-points): 2.5 min on 16 vCPUs (AMD EPYC).", "Together these used 49 vCPU-minutes."]}}